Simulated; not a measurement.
{"formula": "BaCaMgF6", "space_group": "P-31c", "property": "spin–orbit splittings at the band edges", "method": {"name": "r²SCAN with spin–orbit coupling", "program": "dft", "known_error": "In our tests on 11 semiconductors with no atom heavier than tellurium, r²SCAN's split-off energies were typically 5% under the measured ones (in Carrier and Wei, arXiv:cond-mat/0403409), while its gaps are usually too narrow, and its spin splittings have had only one test against measurement (Sakano et al., arXiv:1205.3005)."}, "notes": ["The bands, and so the gap, were made self-consistent with spin–orbit coupling, with no atom moved.", "The crystal has an inversion, which with time reversal keeps every level twofold, so no band's spins are split.", "The remaining notes are on the crystal's structure and ground state.", "The gap of a halide in r²SCAN is typically 25 to 35% too narrow, by our tests."], "values": {"r²SCAN_gap_without_the_coupling_eV": 7.53, "r²SCAN_gap_with_the_coupling_eV": 7.52, "valence_top_at": "Γ", "conduction_bottom_at": "Γ", "valence_spin_splitting_meV": 0, "valence_spin_splitting_coefficient_α_eV_Å": 0, "conduction_spin_splitting_meV": 0, "conduction_spin_splitting_coefficient_α_eV_Å": 0}, "structure": {"cell": {"a": 5.649, "c": 10.852}, "sites": [["Ba", "2b", 0, 0, 0], ["Ca", "2c", "1/3", "2/3", 0.25], ["Mg", "2d", "2/3", "1/3", 0.25], ["F", "12i", 0.0322, 0.3843, 0.6464]], "relaxed_in": "r²SCAN", "starting_structure": "a calculated one from the Alexandria database"}, "ground_state": {"method": "r²SCAN", "program": "dft", "energy_above_hull_meV_per_atom": 76, "magnetic_order": "none"}, "notes_on_the_results": {"notes": ["Without the coupling, neither edge is a threefold level that lies clear of the other bands, so no split-off energy is given."]}, "run_times": {"this_property": ["r²SCAN+SOC single point with band energies (18 atoms, 48 k-points, with a search for the band edges over many further k-points): 13 s on 16 vCPUs (AMD EPYC)."]}}